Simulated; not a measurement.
{"formula": "CsRb2YF6", "space_group": "C2/m", "property": "electric field gradients and quadrupole couplings", "method": {"name": "r²SCAN", "program": "dft", "known_error": "In our tests on 74 crystals, 83 quadrupole couplings of various elements lay typically 10% from the measured ones, and within 25% four times in five, though small ones can be far off."}, "notes": ["The gradients are for atoms at rest. Vzz is the tensor's principal value of largest size. A coupling is the size of eQVzz/h, for the isotope's tabulated quadrupole moment Q (Stone, IAEA, INDC(NDS)-0833, 2021). A site's number counts its element's sites in the structure's order.", "The remaining notes are on the crystal's structure and ground state.", "The gap of a halide in r²SCAN is typically 25 to 35% too narrow, by our tests."], "caution": "Some of these results are doubtful; see the notes after them.", "structure": {"cell": {"a": 11.502, "b": 6.742, "c": 6.876, "beta": 122.83}, "sites": [["Cs", "2a", 0, 0, 0], ["Rb", "4i", 0.2444, 0, 0.7196], ["Y", "2d", 0, 0.5, 0.5], ["F", "4i", 0.3018, 0, 0.1681], ["F", "8j", 0.0791, 0.275, 0.3743]], "relaxed_in": "r²SCAN", "starting_structure": "a calculated one from the Alexandria database"}, "values": {"sites": {"Cs": {"Vzz_1e21_V_per_m2": -7.83, "asymmetry": 0.05, "isotope": "133Cs", "quadrupole_coupling_size_MHz": 0.649, "highest_NQR_line_MHz": 0.139}, "Rb": {"Vzz_1e21_V_per_m2": -3.76, "asymmetry": 0.86, "Vzz_axis": "towards a neighbouring F", "isotope": "87Rb", "quadrupole_coupling_size_MHz": 12.1, "highest_NQR_line_MHz": 6.79}, "Y": {"Vzz_1e21_V_per_m2": -1.27, "asymmetry": 0.7}, "F1": {"Vzz_1e21_V_per_m2": -0.69, "asymmetry": 0.75}, "F2": {"Vzz_1e21_V_per_m2": -0.68, "asymmetry": 0.51}}}, "ground_state": {"method": "r²SCAN", "program": "dft", "energy_above_hull_meV_per_atom": 32, "magnetic_order": "none"}, "notes_on_the_results": {"notes": ["Where the asymmetry is near 1, Vzz's sign and axis say little.", "The remaining notes are on the crystal's structure and ground state.", "The crystal's relaxation began in space group P-1 with 10 atoms in the primitive cell, and ended within 0.03 Å of the higher symmetry of space group C2/m."]}, "run_times": {"this_property": ["r²SCAN single point with electric field gradients (10 atoms, 210 k-points): 9 s on 16 vCPUs (Intel Xeon)."]}}